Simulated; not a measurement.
{"formula": "Ag2Cd3Cl8", "space_group": "C2/m", "property": "effective masses", "method": {"name": "r²SCAN+rVV10 without spin–orbit coupling or phonons, as the bare bands' conductivity masses, averaged over each edge's carriers at 300 K", "program": "The DFT code and BoltzTraP2 26.3.1", "known_error": "We have no test on bands as narrow as its holes', whose masses depend strongly on the functional, and whose real carriers often hop as small polarons, while in our tests the electrons' masses of 12 semiconductors were 8% off HSE06's."}, "notes": ["A carrier's mass is the harmonic mean over directions.", "The distance to the next band is the least at one k-point, among the states within 0.1 eV of the edge.", "Coordinates of k are in the reciprocal axes of the conventional cell.", "The remaining notes are on the crystal's structure and ground state.", "r²SCAN+rVV10 puts Cu's and Ag's filled d levels too high, so such a compound's gap is typically 1 to 2 eV too narrow, and can close."], "caution": "Some of these results are doubtful; see the notes after them.", "values": {"electron_mass_mₑ": 0.35, "electron_masses_by_direction_mₑ": {"along b": 0.32, "at 3° from c": 0.33, "at 3° from the normal to the bc plane": 0.41}, "electron_density_of_states_mass_mₑ": 0.34, "effective_density_of_conduction_states_at_300_K_per_cm3": 5.1e+18, "conduction_bottom_at": "Γ", "distance_to_the_next_conduction_band_eV": 1.44, "hole_mass_mₑ": 6.0, "hole_masses_by_direction_mₑ": {"at 2° from the normal to the bc plane": 3.5, "at 2° from c": 8.8, "along b": 9.5}, "hole_density_of_states_mass_mₑ": 14, "effective_density_of_valence_states_at_300_K_per_cm3": 1.3e+21, "valence_top_at": "near k = (0.22, 0.33, −0.13)", "distance_to_the_next_valence_band_eV": 0.0}, "structure": {"cell": {"a": 12.588, "b": 7.905, "c": 6.826, "beta": 112.28}, "sites": [["Ag", "4i", 0.3727, 0, 0.9148], ["Cd", "2a", 0, 0, 0], ["Cd", "4h", 0, 0.2515, 0.5], ["Cl", "4i", 0.1251, 0, 0.7531], ["Cl", "4i", 0.3709, 0, 0.2818], ["Cl", "8j", 0.1214, 0.2263, 0.2675]], "relaxed_in": "r²SCAN+rVV10", "starting_structure": "a calculated one from the Alexandria database"}, "ground_state": {"method": "r²SCAN+rVV10", "program": "dft", "energy_above_hull_meV_per_atom": 16, "magnetic_order": "none"}, "notes_on_the_results": {"notes": ["HSE06 puts the valence top at zone-boundary point k = (1, 0, 0), so the holes' masses may differ from these."]}, "run_times": {"this_property": ["r²SCAN+rVV10 single point with band energies, 6 runs (13 atoms, 30 k-points): from 7 s (bands at 55 k-points) to 64 s (bands at 302 k-points) on 16 vCPUs, summing to 2.4 min.", "r²SCAN+rVV10 single point with band energies (13 atoms, 30 k-points, bands at 1 k-point): 9 s on 4 vCPUs (AMD EPYC).", "BoltzTraP2, band interpolation and Boltzmann transport (13 atoms, 6 bands, 683 irreducible k-points): 28 s on 4 vCPUs (Intel Xeon).", "Together these used 41 vCPU-minutes."]}}